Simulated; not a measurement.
{"formula": "LiBeN2H5F4", "space_group": "Pna2_1", "property": "Raman spectrum", "method": {"name": "harmonic modes at Γ, from force constants, Born charges and Raman tensors by perturbation theory in r²SCAN, with Placzek's formula for a powder's areas at 532 nm and 300 K, off resonance", "program": "The DFT code, with our own scripts for the modes, their symmetries and their areas", "known_error": "In our tests on 40 insulators, half of 110 measured Raman lines were met within 1.4%, and nine in ten within 7%; the line of largest area was the one that is measured strongest in 8 of 10 crystals (whose spectra we took from memory), and no efficiency was set against a measured one."}, "notes": ["Strongest means of largest area. Widths aren't calculated, and a narrow line may stand taller.", "Only a few kinds of bond are examined in naming a mode's motion, so it may also stretch others.", "Polar modes are given at their transverse frequencies, with only the Raman area that is scattered within about 15 cm⁻¹ of those. Their longitudinal and oblique waves scatter at other frequencies, and are left out of the lines, the total and the shares.", "Stability away from Γ wasn't calculated.", "The remaining notes are on the crystal's structure and ground state.", "The gap in r²SCAN is typically 20 to 30% too narrow, by our tests."], "values": {"lines_allowed_by_symmetry": 153, "strongest_line_cm-1": 3193, "strongest_line_percent_of_area": 22, "strongest_line_efficiency_1e-9_per_cm_per_sr": 37, "total_efficiency_1e-9_per_cm_per_sr": 170, "lines": [{"frequency_cm-1": 60, "symmetry": "A1", "area_percent_of_strongest": 1, "kinetic_energy_and_motion": "F 79%"}, {"frequency_cm-1": 62, "symmetry": "A2", "area_percent_of_strongest": "<1", "kinetic_energy_and_motion": "F 65%, N 24%"}, {"frequency_cm-1": 72, "symmetry": "B1", "area_percent_of_strongest": 4, "kinetic_energy_and_motion": "F 60%, N 26%"}, {"frequency_cm-1": 76, "symmetry": "B2", "area_percent_of_strongest": "<1", "kinetic_energy_and_motion": "F 80%"}, {"frequency_cm-1": 82, "symmetry": "B1", "area_percent_of_strongest": "<1", "kinetic_energy_and_motion": "F 69%, N 22%"}, {"frequency_cm-1": 87, "symmetry": "A1", "area_percent_of_strongest": 5, "kinetic_energy_and_motion": "F 72%, N 18%"}, {"frequency_cm-1": 92, "symmetry": "A2", "area_percent_of_strongest": 2, "kinetic_energy_and_motion": "N 41%, F 38%"}, {"frequency_cm-1": 96, "symmetry": "A1", "area_percent_of_strongest": "<1", "kinetic_energy_and_motion": "N 55%, F 23%, H 20%; shifts NH₂ groups"}, {"frequency_cm-1": 98, "symmetry": "B2", "area_percent_of_strongest": "<1", "kinetic_energy_and_motion": "F 83%"}, {"frequency_cm-1": 101, "symmetry": "A2", "area_percent_of_strongest": "<1", "kinetic_energy_and_motion": "F 65%, N 28%"}, {"frequency_cm-1": 106, "symmetry": "B1", "area_percent_of_strongest": "<1", "kinetic_energy_and_motion": "F 58%, N 31%"}, {"frequency_cm-1": 112, "symmetry": "A2", "area_percent_of_strongest": "<1", "kinetic_energy_and_motion": "F 82%"}, {"frequency_cm-1": 113, "symmetry": "A1", "area_percent_of_strongest": 4, "kinetic_energy_and_motion": "F 61%, N 30%"}, {"frequency_cm-1": 118, "symmetry": "B2", "area_percent_of_strongest": "<1", "kinetic_energy_and_motion": "N 47%, F 36%"}, {"frequency_cm-1": 120, "symmetry": "A2", "area_percent_of_strongest": 1, "kinetic_energy_and_motion": "F 71%, N 18%"}, {"frequency_cm-1": 124, "symmetry": "B2", "area_percent_of_strongest": "<1", "kinetic_energy_and_motion": "F 85%"}, {"frequency_cm-1": 126, "symmetry": "B1", "area_percent_of_strongest": "<1", "kinetic_energy_and_motion": "F 64%, N 21%"}, {"frequency_cm-1": 130, "symmetry": "A1", "area_percent_of_strongest": "<1", "kinetic_energy_and_motion": "F 78%"}, {"frequency_cm-1": 134, "symmetry": "B2", "area_percent_of_strongest": "<1", "kinetic_energy_and_motion": "F 54%, N 31%"}, {"frequency_cm-1": 139, "symmetry": "B1", "area_percent_of_strongest": "<1", "kinetic_energy_and_motion": "N 50%, F 30%, H 16%"}, {"frequency_cm-1": 146, "symmetry": "B1", "area_percent_of_strongest": "<1", "kinetic_energy_and_motion": "F 75%, N 15%"}, {"frequency_cm-1": 147, "symmetry": "A2", "area_percent_of_strongest": 3, "kinetic_energy_and_motion": "F 80%"}, {"frequency_cm-1": 158, "symmetry": "B1", "area_percent_of_strongest": "<1", "kinetic_energy_and_motion": "F 71%, N 16%"}, {"frequency_cm-1": 165, "symmetry": "A2", "area_percent_of_strongest": "<1", "kinetic_energy_and_motion": "N 67%, F 18%"}, {"frequency_cm-1": 166, "symmetry": "B2", "area_percent_of_strongest": "<1", "kinetic_energy_and_motion": "N 47%, F 36%"}, {"frequency_cm-1": 169, "symmetry": "A1", "area_percent_of_strongest": 2, "kinetic_energy_and_motion": "F 57%, N 33%"}, {"frequency_cm-1": 173, "symmetry": "A1", "area_percent_of_strongest": "<1", "kinetic_energy_and_motion": "F 50%, N 41%"}, {"frequency_cm-1": 182, "symmetry": "B2", "area_percent_of_strongest": "<1", "kinetic_energy_and_motion": "F 76%, N 15%"}, {"frequency_cm-1": 185, "symmetry": "A2", "area_percent_of_strongest": "<1", "kinetic_energy_and_motion": "N 44%, F 35%, H 18%"}, {"frequency_cm-1": 189, "symmetry": "A1", "area_percent_of_strongest": 2, "kinetic_energy_and_motion": "N 58%, F 27%"}, {"frequency_cm-1": 190, "symmetry": "B2", "area_percent_of_strongest": 4, "kinetic_energy_and_motion": "N 53%, F 30%, H 16%; shifts NH₃ groups"}, {"frequency_cm-1": 203, "symmetry": "A2", "area_percent_of_strongest": "<1", "kinetic_energy_and_motion": "F 80%"}, {"frequency_cm-1": 206, "symmetry": "B1", "area_percent_of_strongest": 2, "kinetic_energy_and_motion": "N 43%, F 40%"}, {"frequency_cm-1": 206, "symmetry": "A1", "area_percent_of_strongest": 1, "kinetic_energy_and_motion": "N 43%, F 41%"}, {"frequency_cm-1": 215, "symmetry": "B1", "area_percent_of_strongest": 1, "kinetic_energy_and_motion": "N 45%, F 38%, H 17%"}, {"frequency_cm-1": 219, "symmetry": "A2", "area_percent_of_strongest": "<1", "kinetic_energy_and_motion": "N 63%, F 23%"}, {"frequency_cm-1": 227, "symmetry": "A1", "area_percent_of_strongest": 10, "kinetic_energy_and_motion": "N 46%, H 35%, F 19%"}, {"frequency_cm-1": 233, "symmetry": "A2", "area_percent_of_strongest": "<1", "kinetic_energy_and_motion": "N 49%, H 26%, F 20%"}, {"frequency_cm-1": 236, "symmetry": "B2", "area_percent_of_strongest": "<1", "kinetic_energy_and_motion": "N 57%, H 23%, F 20%; shifts NH₃ groups"}, {"frequency_cm-1": 248, "symmetry": "B1", "area_percent_of_strongest": "<1", "kinetic_energy_and_motion": "F 81%"}, {"frequency_cm-1": 250, "symmetry": "A2", "area_percent_of_strongest": 3, "kinetic_energy_and_motion": "F 63%, H 22%"}, {"frequency_cm-1": 253, "symmetry": "B2", "area_percent_of_strongest": "<1", "kinetic_energy_and_motion": "F 90%"}, {"frequency_cm-1": 256, "symmetry": "A1", "area_percent_of_strongest": 2, "kinetic_energy_and_motion": "F 81%"}, {"frequency_cm-1": 268, "symmetry": "B2", "area_percent_of_strongest": 1, "kinetic_energy_and_motion": "F 77%"}, {"frequency_cm-1": 268, "symmetry": "A1", "area_percent_of_strongest": 1, "kinetic_energy_and_motion": "F 74%, H 18%"}, {"frequency_cm-1": 271, "symmetry": "A2", "area_percent_of_strongest": "<1", "kinetic_energy_and_motion": "F 84%"}, {"frequency_cm-1": 276, "symmetry": "B1", "area_percent_of_strongest": 3, "kinetic_energy_and_motion": "F 74%"}, {"frequency_cm-1": 303, "symmetry": "A1", "area_percent_of_strongest": 4, "kinetic_energy_and_motion": "H 58%, F 23%, N 16%"}, {"frequency_cm-1": 306, "symmetry": "A2", "area_percent_of_strongest": 1, "kinetic_energy_and_motion": "H 41%, F 41%"}, {"frequency_cm-1": 311, "symmetry": "B2", "area_percent_of_strongest": 3, "kinetic_energy_and_motion": "N 66%, H 24%; shifts NH₂ groups"}, {"frequency_cm-1": 314, "symmetry": "B1", "area_percent_of_strongest": 2, "kinetic_energy_and_motion": "N 60%, H 22%, F 16%; shifts NH₂ groups"}, {"frequency_cm-1": 324, "symmetry": "B1", "area_percent_of_strongest": "<1", "kinetic_energy_and_motion": "H 49%, F 37%"}, {"frequency_cm-1": 332, "symmetry": "A1", "area_percent_of_strongest": 1, "kinetic_energy_and_motion": "F 63%, Li 31%"}, {"frequency_cm-1": 334, "symmetry": "A2", "area_percent_of_strongest": "<1", "kinetic_energy_and_motion": "F 37%, Li 26%, H 25%"}, {"frequency_cm-1": 338, "symmetry": "B1", "area_percent_of_strongest": "<1", "kinetic_energy_and_motion": "F 71%, Li 19%"}, {"frequency_cm-1": 347, "symmetry": "B2", "area_percent_of_strongest": "<1", "kinetic_energy_and_motion": "F 58%, Li 25%"}, {"frequency_cm-1": 352, "symmetry": "B2", "area_percent_of_strongest": 1, "kinetic_energy_and_motion": "H 73%, F 21%; turns NH₃ groups"}, {"frequency_cm-1": 361, "symmetry": "A2", "area_percent_of_strongest": "<1", "kinetic_energy_and_motion": "F 75%"}, {"frequency_cm-1": 364, "symmetry": "A1", "area_percent_of_strongest": "<1", "kinetic_energy_and_motion": "F 79%"}, {"frequency_cm-1": 366, "symmetry": "B1", "area_percent_of_strongest": "<1", "kinetic_energy_and_motion": "F 55%, H 27%"}, {"frequency_cm-1": 368, "symmetry": "B2", "area_percent_of_strongest": "<1", "kinetic_energy_and_motion": "F 74%, Li 20%"}, {"frequency_cm-1": 373, "symmetry": "A1", "area_percent_of_strongest": "<1", "kinetic_energy_and_motion": "F 69%"}, {"frequency_cm-1": 380, "symmetry": "A2", "area_percent_of_strongest": "<1", "kinetic_energy_and_motion": "F 80%"}, {"frequency_cm-1": 384, "symmetry": "B2", "area_percent_of_strongest": "<1", "kinetic_energy_and_motion": "F 78%"}, {"frequency_cm-1": 411, "symmetry": "A2", "area_percent_of_strongest": "<1", "kinetic_energy_and_motion": "H 83%"}, {"frequency_cm-1": 413, "symmetry": "B1", "area_percent_of_strongest": "<1", "kinetic_energy_and_motion": "F 66%, Li 26%"}, {"frequency_cm-1": 418, "symmetry": "A1", "area_percent_of_strongest": 2, "kinetic_energy_and_motion": "H 80%"}, {"frequency_cm-1": 426, "symmetry": "B2", "area_percent_of_strongest": "<1", "kinetic_energy_and_motion": "F 48%, Li 44%"}, {"frequency_cm-1": 432, "symmetry": "B1", "area_percent_of_strongest": "<1", "kinetic_energy_and_motion": "Li 48%, F 39%"}, {"frequency_cm-1": 464, "symmetry": "A1", "area_percent_of_strongest": "<1", "kinetic_energy_and_motion": "Li 51%, F 42%"}, {"frequency_cm-1": 467, "symmetry": "A2", "area_percent_of_strongest": "<1", "kinetic_energy_and_motion": "F 53%, Li 35%"}, {"frequency_cm-1": 493, "symmetry": "B1", "area_percent_of_strongest": "<1", "kinetic_energy_and_motion": "F 55%, Li 44%"}, {"frequency_cm-1": 496, "symmetry": "A2", "area_percent_of_strongest": "<1", "kinetic_energy_and_motion": "Li 61%, F 38%"}, {"frequency_cm-1": 500, "symmetry": "A1", "area_percent_of_strongest": "<1", "kinetic_energy_and_motion": "Li 69%, F 27%"}, {"frequency_cm-1": 501, "symmetry": "B2", "area_percent_of_strongest": "<1", "kinetic_energy_and_motion": "Li 73%, F 25%"}, {"frequency_cm-1": 514, "symmetry": "B1", "area_percent_of_strongest": "<1", "kinetic_energy_and_motion": "Li 71%, F 27%"}, {"frequency_cm-1": 514, "symmetry": "A2", "area_percent_of_strongest": "<1", "kinetic_energy_and_motion": "Li 68%, F 31%"}, {"frequency_cm-1": 531, "symmetry": "B2", "area_percent_of_strongest": "<1", "kinetic_energy_and_motion": "Li 76%, F 20%"}, {"frequency_cm-1": 535, "symmetry": "A1", "area_percent_of_strongest": "<1", "kinetic_energy_and_motion": "Li 75%, F 24%"}, {"frequency_cm-1": 568, "symmetry": "A1", "area_percent_of_strongest": 6, "kinetic_energy_and_motion": "F 96%"}, {"frequency_cm-1": 575, "symmetry": "B2", "area_percent_of_strongest": "<1", "kinetic_energy_and_motion": "F 86%"}, {"frequency_cm-1": 613, "symmetry": "A2", "area_percent_of_strongest": "<1", "kinetic_energy_and_motion": "F 62%, Li 35%"}, {"frequency_cm-1": 613, "symmetry": "B1", "area_percent_of_strongest": "<1", "kinetic_energy_and_motion": "F 49%, Li 29%, H 15%"}, {"frequency_cm-1": 628, "symmetry": "B1", "area_percent_of_strongest": 1, "kinetic_energy_and_motion": "H 65%; turns NH₂ groups"}, {"frequency_cm-1": 637, "symmetry": "B2", "area_percent_of_strongest": "<1", "kinetic_energy_and_motion": "H 80%; turns NH₂ groups"}, {"frequency_cm-1": 754, "symmetry": "B1", "area_percent_of_strongest": "<1", "kinetic_energy_and_motion": "Be 81%, F 15%; stretches Be–F"}, {"frequency_cm-1": 754, "symmetry": "A1", "area_percent_of_strongest": "<1", "kinetic_energy_and_motion": "Be 82%; stretches Be–F"}, {"frequency_cm-1": 770, "symmetry": "B2", "area_percent_of_strongest": "<1", "kinetic_energy_and_motion": "Be 82%, F 16%; stretches Be–F"}, {"frequency_cm-1": 773, "symmetry": "A2", "area_percent_of_strongest": "<1", "kinetic_energy_and_motion": "Be 82%, F 15%; stretches Be–F"}, {"frequency_cm-1": 798, "symmetry": "A1", "area_percent_of_strongest": "<1", "kinetic_energy_and_motion": "Be 82%, F 17%; stretches Be–F"}, {"frequency_cm-1": 814, "symmetry": "A2", "area_percent_of_strongest": "<1", "kinetic_energy_and_motion": "Be 81%, F 17%; stretches Be–F"}, {"frequency_cm-1": 815, "symmetry": "B1", "area_percent_of_strongest": "<1", "kinetic_energy_and_motion": "Be 78%, F 16%; stretches Be–F"}, {"frequency_cm-1": 819, "symmetry": "B2", "area_percent_of_strongest": "<1", "kinetic_energy_and_motion": "Be 80%, F 19%; stretches Be–F"}, {"frequency_cm-1": 847, "symmetry": "A1", "area_percent_of_strongest": "<1", "kinetic_energy_and_motion": "Be 81%, F 17%; stretches Be–F"}, {"frequency_cm-1": 848, "symmetry": "B2", "area_percent_of_strongest": "<1", "kinetic_energy_and_motion": "Be 80%, F 18%; stretches Be–F"}, {"frequency_cm-1": 891, "symmetry": "B1", "area_percent_of_strongest": "<1", "kinetic_energy_and_motion": "Be 79%, F 19%; stretches Be–F"}, {"frequency_cm-1": 893, "symmetry": "A2", "area_percent_of_strongest": "<1", "kinetic_energy_and_motion": "Be 79%, F 20%; stretches Be–F"}, {"frequency_cm-1": 1002, "symmetry": "B2", "area_percent_of_strongest": 4, "kinetic_energy_and_motion": "N 81%, H 19%; stretches N–N"}, {"frequency_cm-1": 1005, "symmetry": "A2", "area_percent_of_strongest": 5, "kinetic_energy_and_motion": "N 81%, H 18%; stretches N–N"}, {"frequency_cm-1": 1005, "symmetry": "A1", "area_percent_of_strongest": 13, "kinetic_energy_and_motion": "N 82%, H 18%; stretches N–N"}, {"frequency_cm-1": 1005, "symmetry": "B1", "area_percent_of_strongest": 2, "kinetic_energy_and_motion": "N 83%, H 17%; stretches N–N"}, {"frequency_cm-1": 1128, "symmetry": "B2", "area_percent_of_strongest": "<1", "kinetic_energy_and_motion": "H 86%"}, {"frequency_cm-1": 1135, "symmetry": "B1", "area_percent_of_strongest": "<1", "kinetic_energy_and_motion": "H 87%; turns NH₃ groups"}, {"frequency_cm-1": 1139, "symmetry": "A2", "area_percent_of_strongest": 5, "kinetic_energy_and_motion": "H 83%, N 17%"}, {"frequency_cm-1": 1141, "symmetry": "A1", "area_percent_of_strongest": 8, "kinetic_energy_and_motion": "H 83%, N 17%"}, {"frequency_cm-1": 1146, "symmetry": "A1", "area_percent_of_strongest": 1, "kinetic_energy_and_motion": "H 93%; turns NH₃ groups"}, {"frequency_cm-1": 1146, "symmetry": "A2", "area_percent_of_strongest": "<1", "kinetic_energy_and_motion": "H 94%; turns NH₃ groups"}, {"frequency_cm-1": 1178, "symmetry": "B2", "area_percent_of_strongest": "<1", "kinetic_energy_and_motion": "H 89%; turns NH₃ groups"}, {"frequency_cm-1": 1180, "symmetry": "B1", "area_percent_of_strongest": "<1", "kinetic_energy_and_motion": "H 88%; turns NH₃ groups"}, {"frequency_cm-1": 1282, "symmetry": "A1", "area_percent_of_strongest": 3, "kinetic_energy_and_motion": "H 74%, N 25%"}, {"frequency_cm-1": 1283, "symmetry": "A2", "area_percent_of_strongest": "<1", "kinetic_energy_and_motion": "H 74%, N 25%"}, {"frequency_cm-1": 1291, "symmetry": "B1", "area_percent_of_strongest": "<1", "kinetic_energy_and_motion": "H 75%, N 25%"}, {"frequency_cm-1": 1294, "symmetry": "B2", "area_percent_of_strongest": "<1", "kinetic_energy_and_motion": "H 75%, N 25%"}, {"frequency_cm-1": 1463, "symmetry": "A1", "area_percent_of_strongest": 4, "kinetic_energy_and_motion": "H 80%, N 20%; turns NH₂ groups"}, {"frequency_cm-1": 1469, "symmetry": "A2", "area_percent_of_strongest": 2, "kinetic_energy_and_motion": "H 80%, N 20%; turns NH₂ groups"}, {"frequency_cm-1": 1477, "symmetry": "B1", "area_percent_of_strongest": "<1", "kinetic_energy_and_motion": "H 82%, N 18%; turns NH₂ groups"}, {"frequency_cm-1": 1480, "symmetry": "B2", "area_percent_of_strongest": "<1", "kinetic_energy_and_motion": "H 82%, N 18%; turns NH₂ groups"}, {"frequency_cm-1": 1575, "symmetry": "A1", "area_percent_of_strongest": 1, "kinetic_energy_and_motion": "H 90%; bends NH₃ groups"}, {"frequency_cm-1": 1577, "symmetry": "B2", "area_percent_of_strongest": "<1", "kinetic_energy_and_motion": "H 90%; bends NH₃ groups"}, {"frequency_cm-1": 1578, "symmetry": "A2", "area_percent_of_strongest": 2, "kinetic_energy_and_motion": "H 90%; bends NH₃ groups"}, {"frequency_cm-1": 1582, "symmetry": "B1", "area_percent_of_strongest": "<1", "kinetic_energy_and_motion": "H 89%; bends NH₃ groups"}, {"frequency_cm-1": 1633, "symmetry": "A2", "area_percent_of_strongest": "<1", "kinetic_energy_and_motion": "H 95%; bends NH₃ groups"}, {"frequency_cm-1": 1633, "symmetry": "A1", "area_percent_of_strongest": 3, "kinetic_energy_and_motion": "H 96%; bends NH₃ groups"}, {"frequency_cm-1": 1638, "symmetry": "B2", "area_percent_of_strongest": "<1", "kinetic_energy_and_motion": "H 96%; bends NH₃ groups"}, {"frequency_cm-1": 1639, "symmetry": "B1", "area_percent_of_strongest": 6, "kinetic_energy_and_motion": "H 96%; bends NH₃ groups"}, {"frequency_cm-1": 1674, "symmetry": "A1", "area_percent_of_strongest": 2, "kinetic_energy_and_motion": "H 97%; bends NH₃ groups"}, {"frequency_cm-1": 1676, "symmetry": "A2", "area_percent_of_strongest": 3, "kinetic_energy_and_motion": "H 97%; bends NH₃ groups"}, {"frequency_cm-1": 1676, "symmetry": "B2", "area_percent_of_strongest": 1, "kinetic_energy_and_motion": "H 97%; bends NH₃ groups"}, {"frequency_cm-1": 1684, "symmetry": "B1", "area_percent_of_strongest": "<1", "kinetic_energy_and_motion": "H 97%; bends NH₃ groups"}, {"frequency_cm-1": 1693, "symmetry": "B1", "area_percent_of_strongest": 2, "kinetic_energy_and_motion": "H 96%"}, {"frequency_cm-1": 1697, "symmetry": "B2", "area_percent_of_strongest": 2, "kinetic_energy_and_motion": "H 97%"}, {"frequency_cm-1": 1699, "symmetry": "A1", "area_percent_of_strongest": 1, "kinetic_energy_and_motion": "H 97%; bends NH₂ groups"}, {"frequency_cm-1": 1710, "symmetry": "A2", "area_percent_of_strongest": "<1", "kinetic_energy_and_motion": "H 97%"}, {"frequency_cm-1": 3193, "symmetry": "A1", "area_percent_of_strongest": 100, "kinetic_energy_and_motion": "H 94%; stretches N–H"}, {"frequency_cm-1": 3193, "symmetry": "A2", "area_percent_of_strongest": "<1", "kinetic_energy_and_motion": "H 94%; stretches N–H"}, {"frequency_cm-1": 3234, "symmetry": "B2", "area_percent_of_strongest": 3, "kinetic_energy_and_motion": "H 95%; stretches N–H"}, {"frequency_cm-1": 3237, "symmetry": "B1", "area_percent_of_strongest": "<1", "kinetic_energy_and_motion": "H 95%; stretches N–H"}, {"frequency_cm-1": 3247, "symmetry": "A2", "area_percent_of_strongest": "<1", "kinetic_energy_and_motion": "H 94%; stretches N–H"}, {"frequency_cm-1": 3247, "symmetry": "A1", "area_percent_of_strongest": 30, "kinetic_energy_and_motion": "H 94%; stretches N–H"}, {"frequency_cm-1": 3265, "symmetry": "B2", "area_percent_of_strongest": 48, "kinetic_energy_and_motion": "H 92%; stretches N–H"}, {"frequency_cm-1": 3269, "symmetry": "B1", "area_percent_of_strongest": 1, "kinetic_energy_and_motion": "H 92%; stretches N–H"}, {"frequency_cm-1": 3287, "symmetry": "A1", "area_percent_of_strongest": 23, "kinetic_energy_and_motion": "H 93%; stretches N–H"}, {"frequency_cm-1": 3295, "symmetry": "B1", "area_percent_of_strongest": 6, "kinetic_energy_and_motion": "H 93%; stretches N–H"}, {"frequency_cm-1": 3299, "symmetry": "A2", "area_percent_of_strongest": 1, "kinetic_energy_and_motion": "H 93%; stretches N–H"}, {"frequency_cm-1": 3301, "symmetry": "B2", "area_percent_of_strongest": 4, "kinetic_energy_and_motion": "H 94%; stretches N–H"}, {"frequency_cm-1": 3341, "symmetry": "B1", "area_percent_of_strongest": 10, "kinetic_energy_and_motion": "H 93%; stretches N–H"}, {"frequency_cm-1": 3342, "symmetry": "A1", "area_percent_of_strongest": 22, "kinetic_energy_and_motion": "H 93%; stretches N–H antisymmetrically"}, {"frequency_cm-1": 3346, "symmetry": "B2", "area_percent_of_strongest": 11, "kinetic_energy_and_motion": "H 92%; stretches N–H antisymmetrically"}, {"frequency_cm-1": 3352, "symmetry": "A2", "area_percent_of_strongest": "<1", "kinetic_energy_and_motion": "H 92%; stretches N–H antisymmetrically"}, {"frequency_cm-1": 3503, "symmetry": "B1", "area_percent_of_strongest": 2, "kinetic_energy_and_motion": "H 93%; stretches N–H"}, {"frequency_cm-1": 3507, "symmetry": "B2", "area_percent_of_strongest": 2, "kinetic_energy_and_motion": "H 93%; stretches N–H"}, {"frequency_cm-1": 3508, "symmetry": "A1", "area_percent_of_strongest": 26, "kinetic_energy_and_motion": "H 93%; stretches N–H"}, {"frequency_cm-1": 3511, "symmetry": "A2", "area_percent_of_strongest": "<1", "kinetic_energy_and_motion": "H 93%; stretches N–H"}], "optical_modes_by_where_symmetry_allows_them": {"Raman": "39A2", "Raman and infrared": "38A1 + 38B1 + 38B2"}, "mean_electronic_permittivity": 2.02}, "structure": {"cell": {"a": 9.789, "b": 8.807, "c": 5.046}, "sites": [["Li", "4a", 0.1817, 0.0635, 0], ["Be", "4a", 0.158, 0.8712, 0.4995], ["N", "4a", 0.0222, 0.5868, 0.9861], ["N", "4a", 0.0562, 0.275, 0.4916], ["H", "4a", 0.0099, 0.5397, 0.8009], ["H", "4a", 0.0265, 0.1986, 0.349], ["H", "4a", 0.0463, 0.2265, 0.6766], ["H", "4a", 0.122, 0.6174, 0.0039], ["H", "4a", 0.1575, 0.3009, 0.4593], ["F", "4a", -0.0025, 0.8587, 0.4821], ["F", "4a", 0.195, 0.8868, 0.8003], ["F", "4a", 0.2029, 0.015, 0.3496], ["F", "4a", 0.2215, 0.7274, 0.3803]], "relaxed_in": "r²SCAN", "starting_structure": "a measured one from the Crystallography Open Database"}, "ground_state": {"method": "r²SCAN", "program": "dft", "energy_above_hull_meV_per_atom": 107, "magnetic_order": "none"}, "notes_on_the_results": {"notes": ["In the vibration at 3193 cm⁻¹, with the largest move of an atom taken as 0.1 Å, the first-order changes of length include 0.00 to +0.11 Å for N–H (1.02 to 1.03 Å long).", "For the three strongest lines, the sites with at least 15% of the kinetic energy are: H1 (91%) in the A1 line at 3193 cm⁻¹; H1 (47%) and H3 (37%) in the B2 line at 3265 cm⁻¹; H3 (88%) in the A1 line at 3247 cm⁻¹. An element's sites are numbered in the structure's order."]}, "run_times": {"this_property": ["r²SCAN DFPT Γ-point phonons, permittivity and Born charges with their ground state (52 atoms, 24 k-points, further k-points of its own for the field's response): 70 s on 16 vCPUs (AMD EPYC).", "r²SCAN DFPT Raman tensors and χ⁽²⁾ with their ground state (52 atoms, 12 k-points, 45-point k-mesh for the density and further k-points of its own for the field's response): 68 s on 16 vCPUs (Intel Xeon).", "Together these used 37 vCPU-minutes."]}}